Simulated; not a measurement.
{"formula": "Y6RhPd2", "space_group": "P2_1/c", "property": "Bader charges", "method": {"name": "r²SCAN, with Bader's analysis of the density", "program": "our DFT code", "known_error": "In our tests on over 100 crystals, our DFT code's and VASP's mean charges of an element differed by 0.01 e in the median, and by about 0.3 e at most, in perchlorates, where our DFT code's match a calculation with all the electrons."}, "notes": ["Sites are numbered by element in the order of the structure's list, and are given only where an element's atoms differ by 0.05 e or more.", "A Bader charge is not an oxidation state: in a salt it's usually smaller, and in an alloy it also counts how the atoms share the space.", "Our own script averages the atoms' charges, and gives any maximum of the density on a bond between two like atoms of a non-metal or metalloid to those atoms.", "Electrons between the atoms, as in an electride, count as an atom's unless the density has a maximum there."], "values": {"mean_charges_e": {"Y": 1.23, "Rh": -2.41, "Pd": -2.48}, "charges_of_unlike_sites_e": {"Y1": 1.28, "Y2": 1.13, "Y3": 1.27}, "mean_basin_volumes_Å3": {"Y": 22.1, "Rh": 33.7, "Pd": 38.2}}, "structure": {"cell": {"a": 6.567, "b": 7.272, "c": 11.955, "beta": 121.83}, "sites": [["Y", "4e", 0.0981, 0.0416, 0.2505], ["Y", "4e", 0.2474, 0.6762, 0.0708], ["Y", "4e", 0.4054, 0.1823, 0.0689], ["Rh", "2a", 0, 0, 0], ["Pd", "4e", 0.3149, 0.1135, 0.759]], "relaxed_in": "r²SCAN", "starting_structure": "a calculated one from the Alexandria database"}, "ground_state": {"method": "r²SCAN", "program": "our DFT code", "energy_above_hull_meV_per_atom": 55, "magnetic_order": "none", "kind_of_order_is_decided_in_this_method": false}, "run_times": {"this_property": ["Our DFT code, r²SCAN single point with Bader charges (18 atoms, 200 k-points): 50 s on 16 vCPUs (Intel Xeon)."]}}